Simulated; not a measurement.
{"series": "the passivants of one N vacancy (at N240, a vacancy of N) in a stack of Si₃N₄ on the polar faces of Al₀.₂₅Ga₀.₇₅N, by the passivant", "what_changes": "the passivant", "about": "These values are gathered from the members' own records, and the series may have further members that aren't given here. A pair of members is compared in the methods that have both. The methods disagree on it if two put it in opposite orders, each by more than any stated margin, and it's otherwise too close to tell if one is within that margin. Signs are counted likewise. A percentage is null where the mean size is within the margin. Agreement between methods doesn't show that they're right.", "quantities": [{"quantity": "the binding energy against the free atoms or radicals, in eV, with the Fermi level at mid-gap in Al₀.₂₅Ga₀.₇₅N", "methods_and_checks": ["Plane-wave PAW DFT, with waves that fade out about a cutoff of 510 eV and end at 561, the one k-point (¼, ¼, ¼) and 0.01 eV of Gaussian smearing. The meta-GGA r²SCAN and the screened hybrid HSE06 each relaxed all the atoms, at a fixed lattice. The learned potential PET-MAD proposed the forms. Each defect is in its lowest held charge, and a group such as OH is whole unless a note says otherwise. A layer's band edges are calculated apart, in the same functional on a k-mesh, and lined up by the potential at its inner atoms. They are the bulk material's, and lack a thin layer's confinement, though a monolayer's are those of the lone sheet. A crystal's have r²SCAN's shift from spin–orbit coupling, which nothing else has, and a glass's lie in the tails of its bands. Against 10 measured activation energies of H₂'s reaction with dangling bonds and of the H's loss, with zero-point terms, HSE06 was 0.35 eV off on average (16% of their size). That missed our marks, but beat predicting no change between like cases. The others' mean misses were: HISS 0.36 eV (17%), r²SCAN 0.39 eV (18%). At the Si and Ge of a channel, its barriers counted from H₂ in the gas were on average 0.33 eV too low (21%), and its energies to free an H atom 0.48 eV too high (18%). Some of the measured barriers count from H₂ dissolved in the oxide, which could move that first error by 0.1 eV (6%) either way. Those are all in Si, SiGe, SiC or SiO₂, and no other material's, passivant's or step's energy was checked. r²SCAN's anharmonic X–H stretches were on average 2.6% from 12 measured ones, some of them on free surfaces. That failed our check, as it did no better between like cases than predicting no change. Against 10 measured levels of dangling bonds at Si and SiC under SiO₂, HSE06 was 0.58 eV off on average (28% of the gap). That failed our check, as it did no better between like cases than predicting no change. On Si its +1/0 levels were on average 0.31 eV too low (28%), and its 0/−1 levels 0.13 eV too high (12%). On SiC those of a C adatom over a second-layer C, which may not be the measured centre, were 2.01 eV too high (62%). On the hollow site, which was tried afterwards, its +1/0 level was 0.43 eV too low (13%), and its 0/−1 level 0.92 eV too high (28%). Against 46 measured levels of main-group defects in bulk crystals, placed in the middle of such stacks' channels, HSE06 gave a value for 43, and was 0.13 eV off on average (7% of the gap). That missed our marks, but beat predicting no change between like cases. Against 24 measured levels of transition metals placed likewise, HSE06 was 0.18 eV off on average (13% of the gap). That passed our check. Against 9 measured levels in insulators, which are less surely assigned, HSE06 gave a value for 7, and was 0.54 eV off on average (8% of the insulator's calculated gap), mostly too low. That missed our marks, but beat predicting no change between like cases. Against 36 measured valence offsets at insulators, HSE06 was 0.73 eV off on average (36% of their size), mostly too low. That missed our marks, but beat predicting no change between like cases. HSE06's isotropic hyperfine couplings were a median of 22% from 9 measured ones. That missed our marks, but beat predicting no change between like cases. For Si₃N₄ on the polar faces of Al₀.₂₅Ga₀.₇₅N, the HSE06 barrier for holes from Al₀.₂₅Ga₀.₇₅N into amorphous Si₃N₄, at its (0001) face, is 0.83 eV (19% of the latter layer's calculated gap) under one laboratory's measurement. For Si₃N₄ on the polar faces of Al₀.₂₅Ga₀.₇₅N, the HSE06 barrier for electrons from Al₀.₂₅Ga₀.₇₅N into amorphous Si₃N₄, at its (0001) face, is 0.70 eV (94%) over one laboratory's measurement. At the nitride's K centre (a dangling bond on Si with three N behind it), HSE06 had the neutral's spin on that Si, as measured, at 6 of 6 sites, and the measured negative U at 2 of 6 sites (with no value at 1). The mean of its two levels was 1.22 eV too low (27% of the gap). This is no independent check. "], "members": [{"member": "2 H", "note": "At mid-gap HSE06 has the charge +1 when bare, and +1 with the passivant. Bare: In HSE06's charge +1, 0 and −1 one of the stack's own H atoms has left its bond (N155–H156), which makes another defect. Its energy and levels include that reaction. With the passivant: In HSE06's charge +3 and 0 the defect's rebonding has left Si194 short of a bond, about 3 Å away and 4.0 Å into the amorphous Si₃N₄ from interface 1, the metal face, (0001), of Al₀.₂₅Ga₀.₇₅N under Si₃N₄. In charge 0 an unpaired electron is centred there. A carrier on such an atom counts as staying at the defect, but the place given and the model of the images don't follow it there. With the passivant: In HSE06's charge +3 one of the stack's own H atoms has left its bond (Ga137–H160), which makes another defect. Its energy and levels include that reaction.", "HSE06": 5.24, "HISS": 5.33, "r²SCAN": 5.42}, {"member": "F", "note": "At mid-gap HSE06 has the charge +1 when bare, and +2 with the passivant. Bare: In HSE06's charge +1, 0 and −1 one of the stack's own H atoms has left its bond (N155–H156), which makes another defect. Its energy and levels include that reaction. With the passivant: In HSE06's charge +2, +1 and 0 one of the stack's own H atoms has left its bond (N155–H156 and N153–H154), which makes another defect. Its energy and levels include that reaction.", "HSE06": 4.92, "HISS": 5.1, "r²SCAN": 5.34}, {"member": "H", "note": "At mid-gap HSE06 has the charge +1 when bare, and +2 with the passivant. In HSE06's charge +2 the passivant has left the vacancy's neighbours, and bonds only to N261. That charge's energies and levels are those of the open vacancy with the passivant beside it. In HSE06's charge +1 the passivant has left the vacancy's neighbours, and bonds only to N291. That charge's energies and levels are those of the open vacancy with the passivant beside it. Bare: In HSE06's charge +1, 0 and −1 one of the stack's own H atoms has left its bond (N155–H156), which makes another defect. Its energy and levels include that reaction. With the passivant: In HSE06's charge +2 the stack has rebonded well beyond the defect, and an atom over 5 Å away has moved by over 1 Å. Its energy and levels include that rearrangement. With the passivant: In HSE06's charge +2 one of the stack's own H atoms has left its bond (N155–H156), which makes another defect. Its energy and levels include that reaction.", "HSE06": 3.01, "HISS": 3.02, "r²SCAN": 2.86}, {"member": "O", "note": "At mid-gap HSE06 has the charge +1 when bare, and +1 with the passivant. Bare: In HSE06's charge +1, 0 and −1 one of the stack's own H atoms has left its bond (N155–H156), which makes another defect. Its energy and levels include that reaction. With the passivant: In HSE06's charge +1 and 0 one of the stack's own H atoms has left its bond (N153–H154), which makes another defect. Its energy and levels include that reaction.", "HSE06": 7.45, "HISS": 7.69, "r²SCAN": 7.7}], "agreement": {"margin": 0.05, "all methods": {"on_each_member's_sign": {"agree": 4, "disagree": 0}, "on_each_pair's_order": {"agree": 6, "disagree": 0}}, "HISS against HSE06": {"on_each_member's_sign": {"agree": 4, "disagree": 0}, "on_each_pair's_order": {"agree": 6, "disagree": 0}, "mean_difference": 0.13, "mean_absolute_difference_as_percent_of_the_mean_size": 2.5, "mean_absolute_difference_in_changes_between_members_as_percent_of_their_mean_size": 5.7}, "r²SCAN against HSE06": {"on_each_member's_sign": {"agree": 4, "disagree": 0}, "on_each_pair's_order": {"agree": 6, "disagree": 0}, "mean_difference": 0.175, "mean_absolute_difference_as_percent_of_the_mean_size": 4.8, "mean_absolute_difference_in_changes_between_members_as_percent_of_their_mean_size": 13.0}}}, {"quantity": "the energy that passivation takes up, in eV, with atoms exchanged with their elements and the Fermi level at mid-gap in Al₀.₂₅Ga₀.₇₅N", "methods_and_checks": ["Plane-wave PAW DFT, with waves that fade out about a cutoff of 510 eV and end at 561, the one k-point (¼, ¼, ¼) and 0.01 eV of Gaussian smearing. The meta-GGA r²SCAN and the screened hybrid HSE06 each relaxed all the atoms, at a fixed lattice. The learned potential PET-MAD proposed the forms. Each defect is in its lowest held charge, and a group such as OH is whole unless a note says otherwise. A layer's band edges are calculated apart, in the same functional on a k-mesh, and lined up by the potential at its inner atoms. They are the bulk material's, and lack a thin layer's confinement, though a monolayer's are those of the lone sheet. A crystal's have r²SCAN's shift from spin–orbit coupling, which nothing else has, and a glass's lie in the tails of its bands. Against 10 measured activation energies of H₂'s reaction with dangling bonds and of the H's loss, with zero-point terms, HSE06 was 0.35 eV off on average (16% of their size). That missed our marks, but beat predicting no change between like cases. The others' mean misses were: HISS 0.36 eV (17%), r²SCAN 0.39 eV (18%). At the Si and Ge of a channel, its barriers counted from H₂ in the gas were on average 0.33 eV too low (21%), and its energies to free an H atom 0.48 eV too high (18%). Some of the measured barriers count from H₂ dissolved in the oxide, which could move that first error by 0.1 eV (6%) either way. Those are all in Si, SiGe, SiC or SiO₂, and no other material's, passivant's or step's energy was checked. r²SCAN's anharmonic X–H stretches were on average 2.6% from 12 measured ones, some of them on free surfaces. That failed our check, as it did no better between like cases than predicting no change. Against 10 measured levels of dangling bonds at Si and SiC under SiO₂, HSE06 was 0.58 eV off on average (28% of the gap). That failed our check, as it did no better between like cases than predicting no change. On Si its +1/0 levels were on average 0.31 eV too low (28%), and its 0/−1 levels 0.13 eV too high (12%). On SiC those of a C adatom over a second-layer C, which may not be the measured centre, were 2.01 eV too high (62%). On the hollow site, which was tried afterwards, its +1/0 level was 0.43 eV too low (13%), and its 0/−1 level 0.92 eV too high (28%). Against 46 measured levels of main-group defects in bulk crystals, placed in the middle of such stacks' channels, HSE06 gave a value for 43, and was 0.13 eV off on average (7% of the gap). That missed our marks, but beat predicting no change between like cases. Against 24 measured levels of transition metals placed likewise, HSE06 was 0.18 eV off on average (13% of the gap). That passed our check. Against 9 measured levels in insulators, which are less surely assigned, HSE06 gave a value for 7, and was 0.54 eV off on average (8% of the insulator's calculated gap), mostly too low. That missed our marks, but beat predicting no change between like cases. Against 36 measured valence offsets at insulators, HSE06 was 0.73 eV off on average (36% of their size), mostly too low. That missed our marks, but beat predicting no change between like cases. HSE06's isotropic hyperfine couplings were a median of 22% from 9 measured ones. That missed our marks, but beat predicting no change between like cases. For Si₃N₄ on the polar faces of Al₀.₂₅Ga₀.₇₅N, the HSE06 barrier for holes from Al₀.₂₅Ga₀.₇₅N into amorphous Si₃N₄, at its (0001) face, is 0.83 eV (19% of the latter layer's calculated gap) under one laboratory's measurement. For Si₃N₄ on the polar faces of Al₀.₂₅Ga₀.₇₅N, the HSE06 barrier for electrons from Al₀.₂₅Ga₀.₇₅N into amorphous Si₃N₄, at its (0001) face, is 0.70 eV (94%) over one laboratory's measurement. At the nitride's K centre (a dangling bond on Si with three N behind it), HSE06 had the neutral's spin on that Si, as measured, at 6 of 6 sites, and the measured negative U at 2 of 6 sites (with no value at 1). The mean of its two levels was 1.22 eV too low (27% of the gap). This is no independent check. "], "members": [{"member": "2 H", "note": "At mid-gap HSE06 has the charge +1 when bare, and +1 with the passivant. Bare: In HSE06's charge +1, 0 and −1 one of the stack's own H atoms has left its bond (N155–H156), which makes another defect. Its energy and levels include that reaction. With the passivant: In HSE06's charge +3 and 0 the defect's rebonding has left Si194 short of a bond, about 3 Å away and 4.0 Å into the amorphous Si₃N₄ from interface 1, the metal face, (0001), of Al₀.₂₅Ga₀.₇₅N under Si₃N₄. In charge 0 an unpaired electron is centred there. A carrier on such an atom counts as staying at the defect, but the place given and the model of the images don't follow it there. With the passivant: In HSE06's charge +3 one of the stack's own H atoms has left its bond (Ga137–H160), which makes another defect. Its energy and levels include that reaction.", "HSE06": -0.71, "HISS": -0.8, "r²SCAN": -0.76}, {"member": "F", "note": "At mid-gap HSE06 has the charge +1 when bare, and +2 with the passivant. Bare: In HSE06's charge +1, 0 and −1 one of the stack's own H atoms has left its bond (N155–H156), which makes another defect. Its energy and levels include that reaction. With the passivant: In HSE06's charge +2, +1 and 0 one of the stack's own H atoms has left its bond (N155–H156 and N153–H154), which makes another defect. Its energy and levels include that reaction.", "HSE06": -4.15, "HISS": -4.45, "r²SCAN": -4.49}, {"member": "H", "note": "At mid-gap HSE06 has the charge +1 when bare, and +2 with the passivant. In HSE06's charge +2 the passivant has left the vacancy's neighbours, and bonds only to N261. That charge's energies and levels are those of the open vacancy with the passivant beside it. In HSE06's charge +1 the passivant has left the vacancy's neighbours, and bonds only to N291. That charge's energies and levels are those of the open vacancy with the passivant beside it. Bare: In HSE06's charge +1, 0 and −1 one of the stack's own H atoms has left its bond (N155–H156), which makes another defect. Its energy and levels include that reaction. With the passivant: In HSE06's charge +2 the stack has rebonded well beyond the defect, and an atom over 5 Å away has moved by over 1 Å. Its energy and levels include that rearrangement. With the passivant: In HSE06's charge +2 one of the stack's own H atoms has left its bond (N155–H156), which makes another defect. Its energy and levels include that reaction.", "HSE06": -0.74, "HISS": -0.76, "r²SCAN": -0.53}, {"member": "O", "note": "At mid-gap HSE06 has the charge +1 when bare, and +1 with the passivant. Bare: In HSE06's charge +1, 0 and −1 one of the stack's own H atoms has left its bond (N155–H156), which makes another defect. Its energy and levels include that reaction. With the passivant: In HSE06's charge +1 and 0 one of the stack's own H atoms has left its bond (N153–H154), which makes another defect. Its energy and levels include that reaction.", "HSE06": -4.74, "HISS": -5.16, "r²SCAN": -4.88}], "agreement": {"margin": 0.05, "all methods": {"on_each_member's_sign": {"agree": 4, "disagree": 0}, "on_each_pair's_order": {"agree": 5, "disagree": 0, "too_close_to_tell": 1}}, "HISS against HSE06": {"on_each_member's_sign": {"agree": 4, "disagree": 0}, "on_each_pair's_order": {"agree": 5, "disagree": 0, "too_close_to_tell": 1}, "mean_difference": -0.207, "mean_absolute_difference_as_percent_of_the_mean_size": 8.0, "mean_absolute_difference_in_changes_between_members_as_percent_of_their_mean_size": 9.1}, "r²SCAN against HSE06": {"on_each_member's_sign": {"agree": 4, "disagree": 0}, "on_each_pair's_order": {"agree": 5, "disagree": 0, "too_close_to_tell": 1}, "mean_difference": -0.08, "mean_absolute_difference_as_percent_of_the_mean_size": 7.2, "mean_absolute_difference_in_changes_between_members_as_percent_of_their_mean_size": 11.2}}}, {"quantity": "the level +2/+1 with the passivant, in eV over the valence edge of Al₀.₂₅Ga₀.₇₅N", "methods_and_checks": ["Plane-wave PAW DFT, with waves that fade out about a cutoff of 510 eV and end at 561, the one k-point (¼, ¼, ¼) and 0.01 eV of Gaussian smearing. The meta-GGA r²SCAN and the screened hybrid HSE06 each relaxed all the atoms, at a fixed lattice. The learned potential PET-MAD proposed the forms. Each defect is in its lowest held charge, and a group such as OH is whole unless a note says otherwise. A layer's band edges are calculated apart, in the same functional on a k-mesh, and lined up by the potential at its inner atoms. They are the bulk material's, and lack a thin layer's confinement, though a monolayer's are those of the lone sheet. A crystal's have r²SCAN's shift from spin–orbit coupling, which nothing else has, and a glass's lie in the tails of its bands. Against 10 measured activation energies of H₂'s reaction with dangling bonds and of the H's loss, with zero-point terms, HSE06 was 0.35 eV off on average (16% of their size). That missed our marks, but beat predicting no change between like cases. The others' mean misses were: HISS 0.36 eV (17%), r²SCAN 0.39 eV (18%). At the Si and Ge of a channel, its barriers counted from H₂ in the gas were on average 0.33 eV too low (21%), and its energies to free an H atom 0.48 eV too high (18%). Some of the measured barriers count from H₂ dissolved in the oxide, which could move that first error by 0.1 eV (6%) either way. Those are all in Si, SiGe, SiC or SiO₂, and no other material's, passivant's or step's energy was checked. r²SCAN's anharmonic X–H stretches were on average 2.6% from 12 measured ones, some of them on free surfaces. That failed our check, as it did no better between like cases than predicting no change. Against 10 measured levels of dangling bonds at Si and SiC under SiO₂, HSE06 was 0.58 eV off on average (28% of the gap). That failed our check, as it did no better between like cases than predicting no change. On Si its +1/0 levels were on average 0.31 eV too low (28%), and its 0/−1 levels 0.13 eV too high (12%). On SiC those of a C adatom over a second-layer C, which may not be the measured centre, were 2.01 eV too high (62%). On the hollow site, which was tried afterwards, its +1/0 level was 0.43 eV too low (13%), and its 0/−1 level 0.92 eV too high (28%). Against 46 measured levels of main-group defects in bulk crystals, placed in the middle of such stacks' channels, HSE06 gave a value for 43, and was 0.13 eV off on average (7% of the gap). That missed our marks, but beat predicting no change between like cases. Against 24 measured levels of transition metals placed likewise, HSE06 was 0.18 eV off on average (13% of the gap). That passed our check. Against 9 measured levels in insulators, which are less surely assigned, HSE06 gave a value for 7, and was 0.54 eV off on average (8% of the insulator's calculated gap), mostly too low. That missed our marks, but beat predicting no change between like cases. Against 36 measured valence offsets at insulators, HSE06 was 0.73 eV off on average (36% of their size), mostly too low. That missed our marks, but beat predicting no change between like cases. HSE06's isotropic hyperfine couplings were a median of 22% from 9 measured ones. That missed our marks, but beat predicting no change between like cases. For Si₃N₄ on the polar faces of Al₀.₂₅Ga₀.₇₅N, the HSE06 barrier for holes from Al₀.₂₅Ga₀.₇₅N into amorphous Si₃N₄, at its (0001) face, is 0.83 eV (19% of the latter layer's calculated gap) under one laboratory's measurement. For Si₃N₄ on the polar faces of Al₀.₂₅Ga₀.₇₅N, the HSE06 barrier for electrons from Al₀.₂₅Ga₀.₇₅N into amorphous Si₃N₄, at its (0001) face, is 0.70 eV (94%) over one laboratory's measurement. At the nitride's K centre (a dangling bond on Si with three N behind it), HSE06 had the neutral's spin on that Si, as measured, at 6 of 6 sites, and the measured negative U at 2 of 6 sites (with no value at 1). The mean of its two levels was 1.22 eV too low (27% of the gap). This is no independent check. "], "members": [{"member": "2 H", "note": "In HSE06 these two charges are never the lowest together. Bare: In HSE06's charge +1, 0 and −1 one of the stack's own H atoms has left its bond (N155–H156), which makes another defect. Its energy and levels include that reaction. With the passivant: In HSE06's charge +3 and 0 the defect's rebonding has left Si194 short of a bond, about 3 Å away and 4.0 Å into the amorphous Si₃N₄ from interface 1, the metal face, (0001), of Al₀.₂₅Ga₀.₇₅N under Si₃N₄. In charge 0 an unpaired electron is centred there. A carrier on such an atom counts as staying at the defect, but the place given and the model of the images don't follow it there. With the passivant: In HSE06's charge +3 one of the stack's own H atoms has left its bond (Ga137–H160), which makes another defect. Its energy and levels include that reaction.", "HSE06": 0.37, "HISS": 0.72, "TASK": -0.09, "r²SCAN": -0.08}, {"member": "F", "note": "In HSE06 these two charges are never the lowest together. Bare: In HSE06's charge +1, 0 and −1 one of the stack's own H atoms has left its bond (N155–H156), which makes another defect. Its energy and levels include that reaction. With the passivant: In HSE06's charge +2, +1 and 0 one of the stack's own H atoms has left its bond (N155–H156 and N153–H154), which makes another defect. Its energy and levels include that reaction.", "HSE06": 2.91, "HISS": 3.41, "TASK": 2.51, "r²SCAN": 2.21}, {"member": "H", "note": "In HSE06 these two charges are never the lowest together. In HSE06's charge +2 the passivant has left the vacancy's neighbours, and bonds only to N261. That charge's energies and levels are those of the open vacancy with the passivant beside it. In HSE06's charge +1 the passivant has left the vacancy's neighbours, and bonds only to N291. That charge's energies and levels are those of the open vacancy with the passivant beside it. Bare: In HSE06's charge +1, 0 and −1 one of the stack's own H atoms has left its bond (N155–H156), which makes another defect. Its energy and levels include that reaction. With the passivant: In HSE06's charge +2 the stack has rebonded well beyond the defect, and an atom over 5 Å away has moved by over 1 Å. Its energy and levels include that rearrangement. With the passivant: In HSE06's charge +2 one of the stack's own H atoms has left its bond (N155–H156), which makes another defect. Its energy and levels include that reaction.", "HSE06": 3.04, "HISS": 3.52, "TASK": 2.49, "r²SCAN": 2.36}], "agreement": {"margin": 0.05, "HISS against HSE06": {"on_each_member's_sign": {"agree": 3, "disagree": 0}, "on_each_pair's_order": {"agree": 3, "disagree": 0}, "mean_difference": 0.443, "mean_absolute_difference_as_percent_of_the_mean_size": 21.0, "mean_absolute_difference_in_changes_between_members_as_percent_of_their_mean_size": 5.6}, "TASK against HSE06": {"on_each_member's_sign": {"agree": 2, "disagree": 1}, "on_each_pair's_order": {"agree": 2, "disagree": 0, "too_close_to_tell": 1}, "mean_difference": -0.47, "mean_absolute_difference_as_percent_of_the_mean_size": 22.3, "mean_absolute_difference_in_changes_between_members_as_percent_of_their_mean_size": 5.6}, "r²SCAN against HSE06": {"on_each_member's_sign": {"agree": 2, "disagree": 1}, "on_each_pair's_order": {"agree": 3, "disagree": 0}, "mean_difference": -0.61, "mean_absolute_difference_as_percent_of_the_mean_size": 29.0, "mean_absolute_difference_in_changes_between_members_as_percent_of_their_mean_size": 9.4}}}, {"quantity": "the level +1/0 with the passivant, in eV over the valence edge of Al₀.₂₅Ga₀.₇₅N", "methods_and_checks": ["Plane-wave PAW DFT, with waves that fade out about a cutoff of 510 eV and end at 561, the one k-point (¼, ¼, ¼) and 0.01 eV of Gaussian smearing. The meta-GGA r²SCAN and the screened hybrid HSE06 each relaxed all the atoms, at a fixed lattice. The learned potential PET-MAD proposed the forms. Each defect is in its lowest held charge, and a group such as OH is whole unless a note says otherwise. A layer's band edges are calculated apart, in the same functional on a k-mesh, and lined up by the potential at its inner atoms. They are the bulk material's, and lack a thin layer's confinement, though a monolayer's are those of the lone sheet. A crystal's have r²SCAN's shift from spin–orbit coupling, which nothing else has, and a glass's lie in the tails of its bands. Against 10 measured activation energies of H₂'s reaction with dangling bonds and of the H's loss, with zero-point terms, HSE06 was 0.35 eV off on average (16% of their size). That missed our marks, but beat predicting no change between like cases. The others' mean misses were: HISS 0.36 eV (17%), r²SCAN 0.39 eV (18%). At the Si and Ge of a channel, its barriers counted from H₂ in the gas were on average 0.33 eV too low (21%), and its energies to free an H atom 0.48 eV too high (18%). Some of the measured barriers count from H₂ dissolved in the oxide, which could move that first error by 0.1 eV (6%) either way. Those are all in Si, SiGe, SiC or SiO₂, and no other material's, passivant's or step's energy was checked. r²SCAN's anharmonic X–H stretches were on average 2.6% from 12 measured ones, some of them on free surfaces. That failed our check, as it did no better between like cases than predicting no change. Against 10 measured levels of dangling bonds at Si and SiC under SiO₂, HSE06 was 0.58 eV off on average (28% of the gap). That failed our check, as it did no better between like cases than predicting no change. On Si its +1/0 levels were on average 0.31 eV too low (28%), and its 0/−1 levels 0.13 eV too high (12%). On SiC those of a C adatom over a second-layer C, which may not be the measured centre, were 2.01 eV too high (62%). On the hollow site, which was tried afterwards, its +1/0 level was 0.43 eV too low (13%), and its 0/−1 level 0.92 eV too high (28%). Against 46 measured levels of main-group defects in bulk crystals, placed in the middle of such stacks' channels, HSE06 gave a value for 43, and was 0.13 eV off on average (7% of the gap). That missed our marks, but beat predicting no change between like cases. Against 24 measured levels of transition metals placed likewise, HSE06 was 0.18 eV off on average (13% of the gap). That passed our check. Against 9 measured levels in insulators, which are less surely assigned, HSE06 gave a value for 7, and was 0.54 eV off on average (8% of the insulator's calculated gap), mostly too low. That missed our marks, but beat predicting no change between like cases. Against 36 measured valence offsets at insulators, HSE06 was 0.73 eV off on average (36% of their size), mostly too low. That missed our marks, but beat predicting no change between like cases. HSE06's isotropic hyperfine couplings were a median of 22% from 9 measured ones. That missed our marks, but beat predicting no change between like cases. For Si₃N₄ on the polar faces of Al₀.₂₅Ga₀.₇₅N, the HSE06 barrier for holes from Al₀.₂₅Ga₀.₇₅N into amorphous Si₃N₄, at its (0001) face, is 0.83 eV (19% of the latter layer's calculated gap) under one laboratory's measurement. For Si₃N₄ on the polar faces of Al₀.₂₅Ga₀.₇₅N, the HSE06 barrier for electrons from Al₀.₂₅Ga₀.₇₅N into amorphous Si₃N₄, at its (0001) face, is 0.70 eV (94%) over one laboratory's measurement. At the nitride's K centre (a dangling bond on Si with three N behind it), HSE06 had the neutral's spin on that Si, as measured, at 6 of 6 sites, and the measured negative U at 2 of 6 sites (with no value at 1). The mean of its two levels was 1.22 eV too low (27% of the gap). This is no independent check. "], "members": [{"member": "2 H", "note": "In HSE06 these two charges are never the lowest together. Bare: In HSE06's charge +1, 0 and −1 one of the stack's own H atoms has left its bond (N155–H156), which makes another defect. Its energy and levels include that reaction. With the passivant: In HSE06's charge +3 and 0 the defect's rebonding has left Si194 short of a bond, about 3 Å away and 4.0 Å into the amorphous Si₃N₄ from interface 1, the metal face, (0001), of Al₀.₂₅Ga₀.₇₅N under Si₃N₄. In charge 0 an unpaired electron is centred there. A carrier on such an atom counts as staying at the defect, but the place given and the model of the images don't follow it there. With the passivant: In HSE06's charge +3 one of the stack's own H atoms has left its bond (Ga137–H160), which makes another defect. Its energy and levels include that reaction.", "HSE06": 3.36, "HISS": 3.76, "TASK": 3.04, "r²SCAN": 2.74}, {"member": "F", "note": "In HSE06 these two charges are never the lowest together. Bare: In HSE06's charge +1, 0 and −1 one of the stack's own H atoms has left its bond (N155–H156), which makes another defect. Its energy and levels include that reaction. With the passivant: In HSE06's charge +2, +1 and 0 one of the stack's own H atoms has left its bond (N155–H156 and N153–H154), which makes another defect. Its energy and levels include that reaction.", "HSE06": 0.83, "HISS": 1.23, "TASK": 0.4, "r²SCAN": 0.34}, {"member": "H", "note": "In HSE06 these two charges are never the lowest together. In HSE06's charge +2 the passivant has left the vacancy's neighbours, and bonds only to N261. That charge's energies and levels are those of the open vacancy with the passivant beside it. In HSE06's charge +1 the passivant has left the vacancy's neighbours, and bonds only to N291. That charge's energies and levels are those of the open vacancy with the passivant beside it. Bare: In HSE06's charge +1, 0 and −1 one of the stack's own H atoms has left its bond (N155–H156), which makes another defect. Its energy and levels include that reaction. With the passivant: In HSE06's charge +2 the stack has rebonded well beyond the defect, and an atom over 5 Å away has moved by over 1 Å. Its energy and levels include that rearrangement. With the passivant: In HSE06's charge +2 one of the stack's own H atoms has left its bond (N155–H156), which makes another defect. Its energy and levels include that reaction.", "HSE06": 1.59, "HISS": 1.96, "TASK": 0.87, "r²SCAN": 1.01}, {"member": "O", "note": "In HSE06 these two charges are never the lowest together. Bare: In HSE06's charge +1, 0 and −1 one of the stack's own H atoms has left its bond (N155–H156), which makes another defect. Its energy and levels include that reaction. With the passivant: In HSE06's charge +1 and 0 one of the stack's own H atoms has left its bond (N153–H154), which makes another defect. Its energy and levels include that reaction.", "HSE06": 3.45, "HISS": 3.94, "TASK": 3.07, "r²SCAN": 2.78}], "agreement": {"margin": 0.05, "HISS against HSE06": {"on_each_member's_sign": {"agree": 4, "disagree": 0}, "on_each_pair's_order": {"agree": 6, "disagree": 0}, "mean_difference": 0.415, "mean_absolute_difference_as_percent_of_the_mean_size": 18.0, "mean_absolute_difference_in_changes_between_members_as_percent_of_their_mean_size": 3.7}, "TASK against HSE06": {"on_each_member's_sign": {"agree": 4, "disagree": 0}, "on_each_pair's_order": {"agree": 5, "disagree": 0, "too_close_to_tell": 1}, "mean_difference": -0.463, "mean_absolute_difference_as_percent_of_the_mean_size": 20.0, "mean_absolute_difference_in_changes_between_members_as_percent_of_their_mean_size": 13.0}, "r²SCAN against HSE06": {"on_each_member's_sign": {"agree": 4, "disagree": 0}, "on_each_pair's_order": {"agree": 5, "disagree": 0, "too_close_to_tell": 1}, "mean_difference": -0.59, "mean_absolute_difference_as_percent_of_the_mean_size": 25.6, "mean_absolute_difference_in_changes_between_members_as_percent_of_their_mean_size": 6.0}}}, {"quantity": "the level +1/−1 with the passivant, in eV over the valence edge of Al₀.₂₅Ga₀.₇₅N", "methods_and_checks": ["Plane-wave PAW DFT, with waves that fade out about a cutoff of 510 eV and end at 561, the one k-point (¼, ¼, ¼) and 0.01 eV of Gaussian smearing. The meta-GGA r²SCAN and the screened hybrid HSE06 each relaxed all the atoms, at a fixed lattice. The learned potential PET-MAD proposed the forms. Each defect is in its lowest held charge, and a group such as OH is whole unless a note says otherwise. A layer's band edges are calculated apart, in the same functional on a k-mesh, and lined up by the potential at its inner atoms. They are the bulk material's, and lack a thin layer's confinement, though a monolayer's are those of the lone sheet. A crystal's have r²SCAN's shift from spin–orbit coupling, which nothing else has, and a glass's lie in the tails of its bands. Against 10 measured activation energies of H₂'s reaction with dangling bonds and of the H's loss, with zero-point terms, HSE06 was 0.35 eV off on average (16% of their size). That missed our marks, but beat predicting no change between like cases. The others' mean misses were: HISS 0.36 eV (17%), r²SCAN 0.39 eV (18%). At the Si and Ge of a channel, its barriers counted from H₂ in the gas were on average 0.33 eV too low (21%), and its energies to free an H atom 0.48 eV too high (18%). Some of the measured barriers count from H₂ dissolved in the oxide, which could move that first error by 0.1 eV (6%) either way. Those are all in Si, SiGe, SiC or SiO₂, and no other material's, passivant's or step's energy was checked. r²SCAN's anharmonic X–H stretches were on average 2.6% from 12 measured ones, some of them on free surfaces. That failed our check, as it did no better between like cases than predicting no change. Against 10 measured levels of dangling bonds at Si and SiC under SiO₂, HSE06 was 0.58 eV off on average (28% of the gap). That failed our check, as it did no better between like cases than predicting no change. On Si its +1/0 levels were on average 0.31 eV too low (28%), and its 0/−1 levels 0.13 eV too high (12%). On SiC those of a C adatom over a second-layer C, which may not be the measured centre, were 2.01 eV too high (62%). On the hollow site, which was tried afterwards, its +1/0 level was 0.43 eV too low (13%), and its 0/−1 level 0.92 eV too high (28%). Against 46 measured levels of main-group defects in bulk crystals, placed in the middle of such stacks' channels, HSE06 gave a value for 43, and was 0.13 eV off on average (7% of the gap). That missed our marks, but beat predicting no change between like cases. Against 24 measured levels of transition metals placed likewise, HSE06 was 0.18 eV off on average (13% of the gap). That passed our check. Against 9 measured levels in insulators, which are less surely assigned, HSE06 gave a value for 7, and was 0.54 eV off on average (8% of the insulator's calculated gap), mostly too low. That missed our marks, but beat predicting no change between like cases. Against 36 measured valence offsets at insulators, HSE06 was 0.73 eV off on average (36% of their size), mostly too low. That missed our marks, but beat predicting no change between like cases. HSE06's isotropic hyperfine couplings were a median of 22% from 9 measured ones. That missed our marks, but beat predicting no change between like cases. For Si₃N₄ on the polar faces of Al₀.₂₅Ga₀.₇₅N, the HSE06 barrier for holes from Al₀.₂₅Ga₀.₇₅N into amorphous Si₃N₄, at its (0001) face, is 0.83 eV (19% of the latter layer's calculated gap) under one laboratory's measurement. For Si₃N₄ on the polar faces of Al₀.₂₅Ga₀.₇₅N, the HSE06 barrier for electrons from Al₀.₂₅Ga₀.₇₅N into amorphous Si₃N₄, at its (0001) face, is 0.70 eV (94%) over one laboratory's measurement. At the nitride's K centre (a dangling bond on Si with three N behind it), HSE06 had the neutral's spin on that Si, as measured, at 6 of 6 sites, and the measured negative U at 2 of 6 sites (with no value at 1). The mean of its two levels was 1.22 eV too low (27% of the gap). This is no independent check. "], "members": [{"member": "2 H", "note": "Bare: In HSE06's charge +1, 0 and −1 one of the stack's own H atoms has left its bond (N155–H156), which makes another defect. Its energy and levels include that reaction. With the passivant: In HSE06's charge +3 and 0 the defect's rebonding has left Si194 short of a bond, about 3 Å away and 4.0 Å into the amorphous Si₃N₄ from interface 1, the metal face, (0001), of Al₀.₂₅Ga₀.₇₅N under Si₃N₄. In charge 0 an unpaired electron is centred there. A carrier on such an atom counts as staying at the defect, but the place given and the model of the images don't follow it there. With the passivant: In HSE06's charge +3 one of the stack's own H atoms has left its bond (Ga137–H160), which makes another defect. Its energy and levels include that reaction.", "HSE06": 2.92, "HISS": 3.31, "TASK": 2.5, "r²SCAN": 2.33}, {"member": "O", "note": "Bare: In HSE06's charge +1, 0 and −1 one of the stack's own H atoms has left its bond (N155–H156), which makes another defect. Its energy and levels include that reaction. With the passivant: In HSE06's charge +1 and 0 one of the stack's own H atoms has left its bond (N153–H154), which makes another defect. Its energy and levels include that reaction.", "HSE06": 2.87, "HISS": 3.38, "TASK": 2.45, "r²SCAN": 2.22}], "agreement": {"margin": 0.05, "HISS against HSE06": {"on_each_member's_sign": {"agree": 2, "disagree": 0}, "on_each_pair's_order": {"agree": 0, "disagree": 0, "too_close_to_tell": 1}, "mean_difference": 0.45, "mean_absolute_difference_as_percent_of_the_mean_size": 15.5, "mean_absolute_difference_in_changes_between_members_as_percent_of_their_mean_size": null}, "TASK against HSE06": {"on_each_member's_sign": {"agree": 2, "disagree": 0}, "on_each_pair's_order": {"agree": 0, "disagree": 0, "too_close_to_tell": 1}, "mean_difference": -0.42, "mean_absolute_difference_as_percent_of_the_mean_size": 14.5, "mean_absolute_difference_in_changes_between_members_as_percent_of_their_mean_size": null}, "r²SCAN against HSE06": {"on_each_member's_sign": {"agree": 2, "disagree": 0}, "on_each_pair's_order": {"agree": 0, "disagree": 0, "too_close_to_tell": 1}, "mean_difference": -0.62, "mean_absolute_difference_as_percent_of_the_mean_size": 21.4, "mean_absolute_difference_in_changes_between_members_as_percent_of_their_mean_size": null}}}, {"quantity": "the level 0/−1 with the passivant, in eV over the valence edge of Al₀.₂₅Ga₀.₇₅N", "methods_and_checks": ["Plane-wave PAW DFT, with waves that fade out about a cutoff of 510 eV and end at 561, the one k-point (¼, ¼, ¼) and 0.01 eV of Gaussian smearing. The meta-GGA r²SCAN and the screened hybrid HSE06 each relaxed all the atoms, at a fixed lattice. The learned potential PET-MAD proposed the forms. Each defect is in its lowest held charge, and a group such as OH is whole unless a note says otherwise. A layer's band edges are calculated apart, in the same functional on a k-mesh, and lined up by the potential at its inner atoms. They are the bulk material's, and lack a thin layer's confinement, though a monolayer's are those of the lone sheet. A crystal's have r²SCAN's shift from spin–orbit coupling, which nothing else has, and a glass's lie in the tails of its bands. Against 10 measured activation energies of H₂'s reaction with dangling bonds and of the H's loss, with zero-point terms, HSE06 was 0.35 eV off on average (16% of their size). That missed our marks, but beat predicting no change between like cases. The others' mean misses were: HISS 0.36 eV (17%), r²SCAN 0.39 eV (18%). At the Si and Ge of a channel, its barriers counted from H₂ in the gas were on average 0.33 eV too low (21%), and its energies to free an H atom 0.48 eV too high (18%). Some of the measured barriers count from H₂ dissolved in the oxide, which could move that first error by 0.1 eV (6%) either way. Those are all in Si, SiGe, SiC or SiO₂, and no other material's, passivant's or step's energy was checked. r²SCAN's anharmonic X–H stretches were on average 2.6% from 12 measured ones, some of them on free surfaces. That failed our check, as it did no better between like cases than predicting no change. Against 10 measured levels of dangling bonds at Si and SiC under SiO₂, HSE06 was 0.58 eV off on average (28% of the gap). That failed our check, as it did no better between like cases than predicting no change. On Si its +1/0 levels were on average 0.31 eV too low (28%), and its 0/−1 levels 0.13 eV too high (12%). On SiC those of a C adatom over a second-layer C, which may not be the measured centre, were 2.01 eV too high (62%). On the hollow site, which was tried afterwards, its +1/0 level was 0.43 eV too low (13%), and its 0/−1 level 0.92 eV too high (28%). Against 46 measured levels of main-group defects in bulk crystals, placed in the middle of such stacks' channels, HSE06 gave a value for 43, and was 0.13 eV off on average (7% of the gap). That missed our marks, but beat predicting no change between like cases. Against 24 measured levels of transition metals placed likewise, HSE06 was 0.18 eV off on average (13% of the gap). That passed our check. Against 9 measured levels in insulators, which are less surely assigned, HSE06 gave a value for 7, and was 0.54 eV off on average (8% of the insulator's calculated gap), mostly too low. That missed our marks, but beat predicting no change between like cases. Against 36 measured valence offsets at insulators, HSE06 was 0.73 eV off on average (36% of their size), mostly too low. That missed our marks, but beat predicting no change between like cases. HSE06's isotropic hyperfine couplings were a median of 22% from 9 measured ones. That missed our marks, but beat predicting no change between like cases. For Si₃N₄ on the polar faces of Al₀.₂₅Ga₀.₇₅N, the HSE06 barrier for holes from Al₀.₂₅Ga₀.₇₅N into amorphous Si₃N₄, at its (0001) face, is 0.83 eV (19% of the latter layer's calculated gap) under one laboratory's measurement. For Si₃N₄ on the polar faces of Al₀.₂₅Ga₀.₇₅N, the HSE06 barrier for electrons from Al₀.₂₅Ga₀.₇₅N into amorphous Si₃N₄, at its (0001) face, is 0.70 eV (94%) over one laboratory's measurement. At the nitride's K centre (a dangling bond on Si with three N behind it), HSE06 had the neutral's spin on that Si, as measured, at 6 of 6 sites, and the measured negative U at 2 of 6 sites (with no value at 1). The mean of its two levels was 1.22 eV too low (27% of the gap). This is no independent check. "], "members": [{"member": "2 H", "note": "In HSE06 these two charges are never the lowest together. Bare: In HSE06's charge +1, 0 and −1 one of the stack's own H atoms has left its bond (N155–H156), which makes another defect. Its energy and levels include that reaction. With the passivant: In HSE06's charge +3 and 0 the defect's rebonding has left Si194 short of a bond, about 3 Å away and 4.0 Å into the amorphous Si₃N₄ from interface 1, the metal face, (0001), of Al₀.₂₅Ga₀.₇₅N under Si₃N₄. In charge 0 an unpaired electron is centred there. A carrier on such an atom counts as staying at the defect, but the place given and the model of the images don't follow it there. With the passivant: In HSE06's charge +3 one of the stack's own H atoms has left its bond (Ga137–H160), which makes another defect. Its energy and levels include that reaction.", "HSE06": 2.48, "HISS": 2.85, "TASK": 1.96, "r²SCAN": 1.91}, {"member": "O", "note": "In HSE06 these two charges are never the lowest together. Bare: In HSE06's charge +1, 0 and −1 one of the stack's own H atoms has left its bond (N155–H156), which makes another defect. Its energy and levels include that reaction. With the passivant: In HSE06's charge +1 and 0 one of the stack's own H atoms has left its bond (N153–H154), which makes another defect. Its energy and levels include that reaction.", "HSE06": 2.29, "HISS": 2.83, "TASK": 1.82, "r²SCAN": 1.65}], "agreement": {"margin": 0.05, "HISS against HSE06": {"on_each_member's_sign": {"agree": 2, "disagree": 0}, "on_each_pair's_order": {"agree": 0, "disagree": 0, "too_close_to_tell": 1}, "mean_difference": 0.455, "mean_absolute_difference_as_percent_of_the_mean_size": 19.1, "mean_absolute_difference_in_changes_between_members_as_percent_of_their_mean_size": 89.5}, "TASK against HSE06": {"on_each_member's_sign": {"agree": 2, "disagree": 0}, "on_each_pair's_order": {"agree": 1, "disagree": 0}, "mean_difference": -0.495, "mean_absolute_difference_as_percent_of_the_mean_size": 20.8, "mean_absolute_difference_in_changes_between_members_as_percent_of_their_mean_size": 26.3}, "r²SCAN against HSE06": {"on_each_member's_sign": {"agree": 2, "disagree": 0}, "on_each_pair's_order": {"agree": 1, "disagree": 0}, "mean_difference": -0.605, "mean_absolute_difference_as_percent_of_the_mean_size": 25.4, "mean_absolute_difference_in_changes_between_members_as_percent_of_their_mean_size": 36.8}}}, {"quantity": "the level +2/0 with the passivant, in eV over the valence edge of Al₀.₂₅Ga₀.₇₅N", "methods_and_checks": ["Plane-wave PAW DFT, with waves that fade out about a cutoff of 510 eV and end at 561, the one k-point (¼, ¼, ¼) and 0.01 eV of Gaussian smearing. The meta-GGA r²SCAN and the screened hybrid HSE06 each relaxed all the atoms, at a fixed lattice. The learned potential PET-MAD proposed the forms. Each defect is in its lowest held charge, and a group such as OH is whole unless a note says otherwise. A layer's band edges are calculated apart, in the same functional on a k-mesh, and lined up by the potential at its inner atoms. They are the bulk material's, and lack a thin layer's confinement, though a monolayer's are those of the lone sheet. A crystal's have r²SCAN's shift from spin–orbit coupling, which nothing else has, and a glass's lie in the tails of its bands. Against 10 measured activation energies of H₂'s reaction with dangling bonds and of the H's loss, with zero-point terms, HSE06 was 0.35 eV off on average (16% of their size). That missed our marks, but beat predicting no change between like cases. The others' mean misses were: HISS 0.36 eV (17%), r²SCAN 0.39 eV (18%). At the Si and Ge of a channel, its barriers counted from H₂ in the gas were on average 0.33 eV too low (21%), and its energies to free an H atom 0.48 eV too high (18%). Some of the measured barriers count from H₂ dissolved in the oxide, which could move that first error by 0.1 eV (6%) either way. Those are all in Si, SiGe, SiC or SiO₂, and no other material's, passivant's or step's energy was checked. r²SCAN's anharmonic X–H stretches were on average 2.6% from 12 measured ones, some of them on free surfaces. That failed our check, as it did no better between like cases than predicting no change. Against 10 measured levels of dangling bonds at Si and SiC under SiO₂, HSE06 was 0.58 eV off on average (28% of the gap). That failed our check, as it did no better between like cases than predicting no change. On Si its +1/0 levels were on average 0.31 eV too low (28%), and its 0/−1 levels 0.13 eV too high (12%). On SiC those of a C adatom over a second-layer C, which may not be the measured centre, were 2.01 eV too high (62%). On the hollow site, which was tried afterwards, its +1/0 level was 0.43 eV too low (13%), and its 0/−1 level 0.92 eV too high (28%). Against 46 measured levels of main-group defects in bulk crystals, placed in the middle of such stacks' channels, HSE06 gave a value for 43, and was 0.13 eV off on average (7% of the gap). That missed our marks, but beat predicting no change between like cases. Against 24 measured levels of transition metals placed likewise, HSE06 was 0.18 eV off on average (13% of the gap). That passed our check. Against 9 measured levels in insulators, which are less surely assigned, HSE06 gave a value for 7, and was 0.54 eV off on average (8% of the insulator's calculated gap), mostly too low. That missed our marks, but beat predicting no change between like cases. Against 36 measured valence offsets at insulators, HSE06 was 0.73 eV off on average (36% of their size), mostly too low. That missed our marks, but beat predicting no change between like cases. HSE06's isotropic hyperfine couplings were a median of 22% from 9 measured ones. That missed our marks, but beat predicting no change between like cases. For Si₃N₄ on the polar faces of Al₀.₂₅Ga₀.₇₅N, the HSE06 barrier for holes from Al₀.₂₅Ga₀.₇₅N into amorphous Si₃N₄, at its (0001) face, is 0.83 eV (19% of the latter layer's calculated gap) under one laboratory's measurement. For Si₃N₄ on the polar faces of Al₀.₂₅Ga₀.₇₅N, the HSE06 barrier for electrons from Al₀.₂₅Ga₀.₇₅N into amorphous Si₃N₄, at its (0001) face, is 0.70 eV (94%) over one laboratory's measurement. At the nitride's K centre (a dangling bond on Si with three N behind it), HSE06 had the neutral's spin on that Si, as measured, at 6 of 6 sites, and the measured negative U at 2 of 6 sites (with no value at 1). The mean of its two levels was 1.22 eV too low (27% of the gap). This is no independent check. "], "members": [{"member": "F", "note": "Bare: In HSE06's charge +1, 0 and −1 one of the stack's own H atoms has left its bond (N155–H156), which makes another defect. Its energy and levels include that reaction. With the passivant: In HSE06's charge +2, +1 and 0 one of the stack's own H atoms has left its bond (N155–H156 and N153–H154), which makes another defect. Its energy and levels include that reaction.", "HSE06": 1.87, "HISS": 2.32, "TASK": 1.45, "r²SCAN": 1.27}, {"member": "H", "note": "In HSE06's charge +2 the passivant has left the vacancy's neighbours, and bonds only to N261. That charge's energies and levels are those of the open vacancy with the passivant beside it. In HSE06's charge +1 the passivant has left the vacancy's neighbours, and bonds only to N291. That charge's energies and levels are those of the open vacancy with the passivant beside it. Bare: In HSE06's charge +1, 0 and −1 one of the stack's own H atoms has left its bond (N155–H156), which makes another defect. Its energy and levels include that reaction. With the passivant: In HSE06's charge +2 the stack has rebonded well beyond the defect, and an atom over 5 Å away has moved by over 1 Å. Its energy and levels include that rearrangement. With the passivant: In HSE06's charge +2 one of the stack's own H atoms has left its bond (N155–H156), which makes another defect. Its energy and levels include that reaction.", "HSE06": 2.31, "HISS": 2.74, "TASK": 1.68, "r²SCAN": 1.68}], "agreement": {"margin": 0.05, "HISS against HSE06": {"on_each_member's_sign": {"agree": 2, "disagree": 0}, "on_each_pair's_order": {"agree": 1, "disagree": 0}, "mean_difference": 0.44, "mean_absolute_difference_as_percent_of_the_mean_size": 21.1, "mean_absolute_difference_in_changes_between_members_as_percent_of_their_mean_size": 4.5}, "TASK against HSE06": {"on_each_member's_sign": {"agree": 2, "disagree": 0}, "on_each_pair's_order": {"agree": 1, "disagree": 0}, "mean_difference": -0.525, "mean_absolute_difference_as_percent_of_the_mean_size": 25.1, "mean_absolute_difference_in_changes_between_members_as_percent_of_their_mean_size": 47.7}, "r²SCAN against HSE06": {"on_each_member's_sign": {"agree": 2, "disagree": 0}, "on_each_pair's_order": {"agree": 1, "disagree": 0}, "mean_difference": -0.615, "mean_absolute_difference_as_percent_of_the_mean_size": 29.4, "mean_absolute_difference_in_changes_between_members_as_percent_of_their_mean_size": 6.8}}}]}